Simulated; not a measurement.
{"formula": "Fe3IrP2", "space_group": "Pmc2_1", "property": "relaxed structure and formation energy", "method": {"name": "r²SCAN", "program": "dft", "known_error": "On magnetic metals in our tests, it missed measured formation enthalpies by 0.08 eV per atom and volumes by 2% on average. Its competing phases and elements may have used any of our builds. Put on one zero, their energies agreed within 0.13 meV per atom in nine of ten, but about one magnetic run in fifty ended in another state."}, "notes": ["A learned potential took the relaxation's first steps, and DFT finished it. No distortion of lower symmetry was looked for, except any that an order of spins or orbitals brings, so the crystal may be unstable against one.", "The values with spin–orbit coupling rest on a further run, with no atom moved and the spins started along c. All the others leave it out.", "The hull is built from a list of measured and predicted phases of these elements, in the same method. Most of those were relaxed by a learned potential and then loosely by DFT, which in a few left the potential's cell as it was.", "In our tests the cohesive energies of 22 transition metals missed by 0.4 eV per atom on average, and a compound carries its elements' errors in proportion.", "A label such as Fe1 counts that element's sites, in the structure's order.", "Our list of phases has no other structure of this formula, so none was compared.", "r²SCAN puts the magnetic metals Cr, Fe and Co too low in energy beside many of their compounds, so one that has been made can seem unstable, most of all where that element is among its competing phases. In our tests, the formation energies of CoSb, Co₂P, Zr₂Co, HfCo₂, FeGe, FeSi and Cr₃Si lay about 0.1 to 0.2 eV per atom above measured ones, but those of Pt's alloys with Cr or Fe (CrPt₃, FePt, FePt₃ and Fe₃Pt) lay about as far below.", "r²SCAN can give a metal moments that are too large, or that the real one lacks, and can choose the wrong order."], "caution": "Some of these results are doubtful; see the notes after them.", "values": {"formation_energy_eV_per_atom": -0.302, "energy_above_hull_meV_per_atom": 129, "cohesive_energy_eV_per_atom": 4.95, "band_gap_eV": 0.0, "states_at_fermi_level_per_eV_per_atom": 0.21, "unenhanced_sommerfeld_coefficient_mJ_per_K2_per_mol_of_atoms": 0.5, "density_g_per_cm3": 10.14, "volume_Å3_per_atom": 11.51, "magnetic_order": "antiferromagnetic", "kind_of_order_is_decided_in_this_method": true, "net_moment_μB_per_formula_unit": 0.0, "formation_energy_with_spin_orbit_eV_per_atom": -0.295, "band_gap_with_spin_orbit_eV": 0.0, "states_at_fermi_level_with_spin_orbit_per_eV_per_atom": 0.22, "dimensions_of_bonding": 3, "is_polar": true, "nearest_neighbours_Å": {"Fe–P": 2.14, "Ir–P": 2.34}, "neighbours": {"Fe1": "5 P (1 at 2.25, 2 at 2.53 and 2 at 2.55 Å), 6 Fe at 2.69 to 2.73 Å and 2 Ir at 2.86 Å [1 more P at 3.29 Å]", "Fe2": "4 P (1 at 2.19, 1 at 2.22 and 2 at 2.31 Å), 4 Fe (2 at 2.60, 1 at 2.69 and 1 at 2.73 Å) and 4 Ir (2 at 2.72 and 2 at 2.74 Å) [FeP₄ tetrahedron, angles 101 to 117°]", "Fe3": "4 P (1 at 2.14, 1 at 2.19 and 2 at 2.24 Å), 6 Fe (2 at 2.60, 2 at 2.71 and 2 at 2.72 Å) and 2 Ir at 2.64 and 2.74 Å [FeP₄ tetrahedron, angles 99 to 114°]", "Ir": "5 P (1 at 2.34, 2 at 2.48 and 2 at 2.68 Å), 8 Fe at 2.64 to 2.86 Å and 2 Ir at 3.10 Å", "P1": "5 Fe at 2.19 to 2.25 Å and 4 Ir (2 at 2.48 and 2 at 2.68 Å)", "P2": "8 Fe at 2.14 to 2.55 Å and 1 Ir at 2.34 Å"}, "lowest_mixture_of_other_formulas": [{"formula": "Fe3P", "space_group": "I-4", "share_of_atoms": 0.387, "formation_energy_eV_per_atom": -0.264, "structure_is_from": "the Materials Project"}, {"formula": "IrP2", "space_group": "P2_1/c", "share_of_atoms": 0.355, "formation_energy_eV_per_atom": -0.829, "structure_is_from": "the Materials Project"}, {"formula": "Fe13Ir3", "space_group": "P4/mmm", "share_of_atoms": 0.258, "formation_energy_eV_per_atom": -0.133, "structure_is_by_analogy": true}], "energy_above_that_mixture_meV_per_atom": 129}, "structure": {"cell": {"a": 3.683, "b": 6.557, "c": 5.72}, "sites": [["Fe", "2a", 0, 0.0806, 0], ["Fe", "2a", 0, 0.3178, 0.3916], ["Fe", "2b", 0.5, 0.1851, 0.674], ["Ir", "2b", 0.5, 0.4096, 0.0576], ["P", "2a", 0, 0.3608, 0.772], ["P", "2b", 0.5, 0.122, 0.2986]], "relaxed_in": "r²SCAN", "before_relaxation": {"source": "a calculated one, made by putting other elements into a structure from the Materials Project or the Crystallography Open Database and relaxing it with the learned potential PET-OMat", "space_group": "Pmc2_1", "cell": {"a": 3.648, "b": 6.537, "c": 5.843}, "sites": [["Fe", "2a", 0, 0.0821, 0], ["Fe", "2a", 0, 0.3181, 0.3938], ["Fe", "2b", 0.5, 0.1835, 0.6774], ["Ir", "2b", 0.5, 0.4068, 0.0658], ["P", "2a", 0, 0.3646, 0.7692], ["P", "2b", 0.5, 0.1229, 0.308]]}}, "notes_on_the_results": {"notes": ["The states at the Fermi level are averaged over about 0.1 eV. Its bands overlap so little that this average may be what gives it most of them, so they and the Sommerfeld coefficient are only rough.", "Through its 5 P, Fe1 shares edges with 10 Fe and 2 Ir, and corners with 12 Fe (Fe–P–Fe 118 to 143°) and 4 Ir. Through its 4 P, Fe2 shares edges with 4 Fe and 4 Ir, and corners with 14 Fe (Fe–P–Fe 106 to 143°) and 2 Ir. Through its 4 P, Fe3 shares edges with 6 Fe and 2 Ir, and corners with 10 Fe (Fe–P–Fe 110 to 133°) and 6 Ir. Through its 5 P, Ir shares edges with 8 Fe and 4 Ir, and corners with 12 Fe and 4 Ir (Ir–P–Ir 138°).", "The formation energy is relative to ferromagnetic bcc Fe, fcc Ir and black P (measured enthalpies usually start from red P or else from white P, which lies higher).", "It has no gap, as the valence and conduction bands overlap, by at least 0.11 eV.", "With spin–orbit coupling it has no gap, as the valence and conduction bands overlap by at least 0.08 eV. Without it there is none, as they overlap by at least 0.11 eV. The two overlaps come from different k-points, so a change in them needn't all be the coupling's."]}, "run_times": {"relaxation_and_ground_state": ["The learned potential PET-OMat, first guess at the structure, which DFT may not use (12 atoms): 7 s on 4 vCPUs (AMD EPYC).", "r²SCAN single point, 3 runs (12 atoms): from 16 s (72 k-points, spin-polarised) to 21 s (320 k-points, light settings) on 4 vCPUs (AMD EPYC), summing to 54 s.", "r²SCAN single point, 55 runs (spin-polarised): from 12 s (12 atoms, 300 k-points, light settings) to 99 s (24 atoms, 160 k-points, light settings) on 16 vCPUs (AMD EPYC), summing to 30 min.", "r²SCAN relaxation, 7 runs (spin-polarised): from 16 s (12 atoms, 280 k-points, 2 steps) to 93 s (24 atoms, 144 k-points, 9 steps) on 16 vCPUs (AMD EPYC), summing to 5.8 min.", "r²SCAN single point with band energies, 3 runs (24 atoms, 336 k-points, spin-polarised): from 71 s (bands at 38 k-points) to 1.7 min (bands at 152 k-points) on 16 vCPUs (AMD EPYC), summing to 4.1 min.", "r²SCAN single point with density of states (24 atoms, 80 k-points, 640-point k-mesh for the density of states, spin-polarised): 65 s on 16 vCPUs (AMD EPYC).", "r²SCAN+SOC single point with density of states (24 atoms, 80 k-points, 640-point k-mesh for the density of states): 2.4 min on 16 vCPUs (AMD EPYC).", "r²SCAN+SOC single point with band energies (24 atoms, 80 k-points, bands at 13 k-points): 56 s on 16 vCPUs (AMD EPYC).", "Together these used 12 vCPU-hours."]}}